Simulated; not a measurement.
{"formula": "ScMnNi4", "space_group": "F-43m", "property": "magnetic moments under pressure", "method": {"name": "r²SCAN, from cells of slightly less and more volume with the shape and atoms relaxed, at 0 K", "program": "dft", "known_error": "In our tests of r²SCAN on three strongly magnetic metals, the net moment's fall with pressure was within 12% of the measured one in two of them, but three times too small in YFe₂, and in 29 crystals whose d ln m/d ln V was 1 or more, another meta-GGA found no magnetic order in half, and typically differed by a factor of two in the rest."}, "notes": ["The remaining notes are on the crystal's structure and ground state.", "r²SCAN can give a metal moments that are too large, or that the real one lacks, and can choose the wrong order."], "values": {"log_moment_slope_with_log_volume": 0.5, "hydrostatic_bulk_modulus_GPa": 163}, "structure": {"cell": {"a": 6.727}, "sites": [["Sc", "4a", 0, 0, 0], ["Mn", "4c", 0.25, 0.25, 0.25], ["Ni", "16e", 0.6244, 0.6244, 0.6244]], "relaxed_in": "r²SCAN", "starting_structure": "a calculated one from the Alexandria database"}, "ground_state": {"method": "r²SCAN", "program": "dft", "energy_above_hull_meV_per_atom": 0, "magnetic_order": "ferromagnetic"}, "notes_on_the_results": {"notes": ["With 2% less and more volume (steps of 0.02 in ln V), and the shape and atoms relaxed, in the same magnetic order, the pressure changes by +3.42 and −3.12 GPa, which is a bulk modulus of 163 GPa.", "The integral of the spin density's size, which is 1.11 μB per atom, changes by −1.01% when squeezed and by +1.00% when stretched, so d ln m/d ln V is 0.50. The net moment changes by −0.028 and +0.026 μB per formula unit."]}, "run_times": {"this_property": ["r²SCAN relaxation in a fixed cell, 3 runs (6 atoms, 11×11×11 k-mesh, spin-polarised): from 10 s (1 step) to 13 s (2 steps) on 16 vCPUs (AMD EPYC), summing to 35 s."]}}